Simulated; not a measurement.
{"material": "amorphous Ta₅₂Ti₂₁Ge₂₀Nb₇ oxide", "nominal_atomic_percent": {"Ge": 6.07, "Nb": 2.12, "O": 69.65, "Ta": 15.78, "Ti": 6.37}, "how_its_cells_were_made": "The learned potential PET-MAD-S 1.6 cooled 6 melts of about 100 atoms (starting temperature 3800 to 4400 K) at 85 to 96 K/ps, with its pressure corrected to DFT's, to 45% of their starting temperature, and then to 300 K in a few ps. VASP, in r²SCAN+rVV10 without spin, then relaxed each glass's atoms and volume at 0 K. Springs kept the hot anions from pairing. So fast a quench leaves more disorder than a real glass has, and the composition may really crystallise or unmix.", "cell": "Number 3 of 6. One cell's values scatter about the glass's.", "atoms_in_the_cell": {"Ge": 6, "Nb": 2, "O": 69, "Ta": 16, "Ti": 6}, "structure": {"method": "A learned potential's quench, last relaxed in r²SCAN+rVV10 by our DFT code.", "cubic_cell_side_angstrom": 11.21, "positions_angstrom": {"Ge": [[10.98, 11.07, 2.83], [6.07, 4.88, 9.37], [9.5, 4.03, 2.31], [1.74, 0.43, 6.74], [6.18, 2.23, 7.79], [7.67, 7.27, 7.2]], "Nb": [[5.18, 0.22, 5.14], [6.68, 6.41, 4.15]], "O": [[10.24, 3.81, 6.73], [0.46, 2.83, 10.0], [4.57, 5.72, 9.09], [10.61, 7.18, 3.05], [8.51, 8.76, 6.75], [0.7, 7.84, 0.47], [2.01, 0.52, 11.08], [9.07, 6.09, 6.71], [8.54, 9.09, 2.03], [1.32, 4.78, 0.74], [6.15, 10.13, 1.05], [0.78, 6.16, 4.94], [0.9, 10.14, 6.95], [3.04, 9.53, 1.15], [2.71, 2.52, 1.99], [9.24, 7.66, 0.0], [6.04, 3.14, 9.33], [5.39, 0.95, 6.87], [7.16, 5.42, 8.04], [9.75, 1.58, 8.38], [8.8, 1.03, 0.1], [10.48, 3.06, 1.25], [7.04, 0.88, 8.79], [0.87, 1.11, 3.39], [9.06, 2.1, 4.81], [9.31, 4.19, 9.58], [8.52, 7.05, 4.13], [9.65, 5.41, 1.17], [4.3, 5.87, 5.47], [6.96, 0.12, 4.58], [6.49, 7.32, 5.94], [10.44, 8.01, 8.55], [5.46, 5.04, 3.2], [7.82, 2.84, 7.17], [4.89, 9.7, 5.42], [7.94, 3.38, 2.59], [6.67, 5.41, 10.9], [2.91, 0.56, 5.46], [2.04, 7.36, 8.21], [1.12, 9.51, 9.82], [2.37, 1.04, 8.23], [9.27, 0.31, 2.8], [4.58, 8.94, 9.87], [9.72, 11.11, 6.23], [3.15, 3.05, 10.3], [2.66, 8.28, 5.18], [5.98, 2.48, 4.44], [9.98, 4.62, 3.9], [4.22, 0.63, 3.41], [2.1, 7.25, 2.7], [2.69, 7.12, 10.57], [7.33, 6.35, 2.14], [6.95, 0.98, 2.05], [5.16, 3.5, 6.91], [0.13, 5.83, 9.95], [0.57, 1.66, 6.2], [8.06, 10.02, 10.62], [5.23, 7.39, 0.97], [5.09, 3.64, 0.92], [3.64, 5.55, 1.18], [6.87, 4.86, 5.2], [10.74, 8.14, 5.56], [7.47, 7.75, 8.9], [3.35, 3.19, 4.59], [9.59, 10.2, 8.76], [0.51, 9.69, 3.65], [11.11, 10.55, 1.15], [4.52, 7.98, 7.34], [5.33, 7.68, 3.8]], "Ta": [[2.71, 1.67, 3.68], [9.06, 7.29, 1.91], [8.66, 0.5, 9.51], [3.82, 7.43, 8.91], [1.16, 7.96, 4.16], [10.86, 4.23, 10.91], [8.82, 4.34, 7.8], [5.6, 5.44, 1.33], [8.02, 10.85, 1.28], [0.81, 7.59, 9.65], [4.75, 9.07, 0.53], [9.95, 1.8, 6.44], [10.13, 6.19, 4.92], [4.98, 4.14, 5.19], [7.53, 1.78, 3.67], [10.26, 9.43, 6.94]], "Ti": [[1.98, 1.78, 9.83], [8.86, 8.57, 9.71], [4.44, 7.82, 5.46], [1.43, 10.04, 0.3], [1.93, 6.53, 1.03], [3.27, 3.71, 0.77]]}}, "density": {"method": "The volume that VASP's r²SCAN+rVV10 gave after the learned potential's quench.", "known_error": "It was 4% from the measured density (root mean square) in 45 oxide glasses and dense films.", "g_per_cm3": 5.79}, "thermal_conductivity": {"method": "Calculated by the harmonic theory of Allen and Feldman, in r²SCAN+rVV10 without spin, by our plane-wave PAW DFT code. That relaxed the cell's atoms again at its volume, to 0.003 eV/Å, and found its force constants by perturbation theory, at 500 eV and Γ. They were interpolated to 4×4×4 wavevectors, with the long-ranged forces of the Born charges. A mode's diffusivity sums its couplings to the others by the heat flux, and we gave that sum's delta function a Gaussian's standard deviation of 1.1 meV, which is four spacings of the lower half of the modes. The modes have Bose–Einstein statistics, and the structure is frozen at every temperature. Anharmonicity, the long free paths of sound waves, any electrons' heat and a film's interfaces are left out.", "known_error": "It usually reads low, and it failed its check on films. For about 55 bulk oxide glasses at room temperature, it gave a median 0.8 of the measured value, and 0.65 to 1.1 for eight in ten. About a quarter of those were measured as diffusivities, which we multiplied by our own heat capacities. For 19 oxide and nitride films the median was 0.8 too, but that range was 0.5 to 1.6, and it predicted the changes between one laboratory's films no better than assuming none. In–Zn and In–Ga–Zn oxides read 0.45 to 0.75, and no oxide of Hf or Zr could be checked. Other temperatures are nearly unchecked, and the cold values can be much lower still, as Si₃N₄'s was at 100 K.", "at_300_k_w_per_m_k": 0.604, "along_x_y_and_z_at_300_k_w_per_m_k": [0.519, 0.658, 0.635], "by_temperature_w_per_m_k": {"100 K": 0.323, "150 K": 0.43, "200 K": 0.505, "250 K": 0.561, "300 K": 0.604, "400 K": 0.661, "500 K": 0.695, "600 K": 0.717}}, "dielectric_response": {"method": "Perturbation theory in r²SCAN+rVV10 by our DFT code, on a shifted 2×2×2 mesh, with the ions' part from the harmonic modes at Γ. One soft mode can dominate that part in a cell.", "known_error": "These weren't themselves checked against measurements. In 356 oxide cells both constants were a median 2% above those of a method in VASP, whose static constant erred by about 25% against measured oxides. That one was 1.6 to 1.8 times too high for five of nine films with much La or Zr, and only 0.4 to 0.6 of the four highest measured constants, those of Nb₂O₅, SrTa₂O₆, LaLuO₃ and a bismuth borate.", "electronic_dielectric_constant": 3.97, "static_dielectric_constant": 14.7, "mean_born_charges_e": {"Ge": 4.08, "Nb": 5.38, "O": -2.31, "Ta": 5.95, "Ti": 4.85}}, "run_times": ["r²SCAN+rVV10 relaxation, perturbation theory with a field and Allen–Feldman sums in our DFT code (99 atoms): 553 s on 16 vCPUs (AMD EPYC)."]}